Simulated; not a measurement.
{"formula": "PtS2", "space_group": "P-3m1", "property": "point defect", "of": {"defect": "As on S's site"}, "method": {"name": "HSE06 supercell at one k-point, with the atoms held where r²SCAN+rVV10 left them after a search in PBEsol, and corrected for its size", "program": "VASP 6.6.1, with our DFT code for the band gap and the permittivities, our DFT code for the step to the valence-band top, and pydefect 0.10.1 for the correction", "known_error": "Only two deep acceptors' levels were checked, which were 0.06 and 0.13 eV deeper than measured. Any check of this hybrid's levels against measurement, here or in the notes, used r²SCAN's step from the supercell's highest filled level to the valence-band top. None was repeated with the hybrid's own step, which is used here. That step is calculated in our DFT code, and is taken to be the same in VASP."}, "notes": ["Charges from +1 to −1 were calculated, in a supercell of 54 atoms whose images lie 10.7 Å apart. There, at one mean-value k-point, away from Γ, VASP relaxed nine defect structures with PBEsol, and then, with r²SCAN+rVV10, the best at each charge that the defect held. A relaxation stops, often at its first step in the second functional, once it is predicted to gain under 4 meV more in the first or 8 meV in the second, and that gain is counted. One that runs out of steps may have up to 50 meV left. The size correction (after Kumagai and Oba) uses a static permittivity of 9.8 to 19.3 by axis.", "This method has missed carriers that trap themselves on low-spin Co in its oxides, so it may miss one on Pt here, and a level near a band edge may in truth be deeper.", "Only the nearest neighbours are listed, so longer bonds may be left out."], "caution": "Some of these results are doubtful; see the notes after them.", "structure": {"cell": {"a": 3.552, "c": 5.128}, "sites": [["Pt", "1a", 0, 0, 0], ["S", "2d", "1/3", "2/3", 0.2391]], "relaxed_in": "r²SCAN+rVV10", "starting_structure": "a calculated one from the Open Quantum Materials Database"}, "values": {"host_band_gap_eV": 1.22, "stable_charges": [0, -1], "further_charges_may_be_stable": true, "transition_levels": [{"charges": "0/-1", "above_valence_band_eV": null, "below_conduction_band_eV": null}]}, "ground_state": {"method": "r²SCAN+rVV10", "program": "our DFT code", "energy_above_hull_meV_per_atom": 0, "magnetic_order": "none"}, "notes_on_the_results": {"notes": ["VASP then ran HSE06 on three of the defect's structures and on the perfect cell, with the atoms held. Those are the states that were stable in r²SCAN or might become so, and the hybrid hasn't tested any other charge. The valence-band top is the perfect cell's highest level, moved by HSE06's own step from its k-point to the true top, and the gap of 1.2 eV is HSE06's by our DFT code. These values leave out spin–orbit coupling, which widens the ground state's gap by 0.05 eV. The step from the perfect cell's highest filled level to the valence-band top is 0.23 eV, by two HSE06 runs in our DFT code on r²SCAN+rVV10's structures: the perfect supercell at its one k-point, and the crystal's own cell on a k-mesh. Having only one k-point shifts that level, usually downwards through the exact exchange, and counting the step from it cancels that error.", "A carrier is widely spread in the hybrid. In so small a cell its exchange with itself and the size correction then make its level too deep, so that isn't settled. In our tests such acceptors came out 0.15 to 0.35 eV deeper than measured.", "A charge of +1 isn't counted, since its last carriers are probably the band's own, which only so small a cell holds near the defect.", "As the Fermi level rises through the gap, the defect's charge seems to go from +1 to 0, then −1. (+1/0) isn't settled, and came out 0.06 eV above the valence-band top and 1.17 eV below the conduction-band bottom. (0/−1) isn't settled, and came out 0.36 eV above the valence-band top and 0.86 eV below the conduction-band bottom.", "At a charge of −1, it has 3 Pt at 2.50 Å, where S had 3 Pt at 2.39 Å. At a charge of 0, with one unpaired electron and 41% of the atoms' spin on one As and three S, it has 3 Pt at 2.45 Å, where S had 3 Pt at 2.39 Å. At a charge of +1, it has 3 Pt at 2.45 Å, where S had 3 Pt at 2.39 Å.", "At a charge of +1 and 0 a carrier has a wide orbital, which in so small a cell gains up to 0.13 eV too much by exchange with itself, so it may be bound that much less.", "The remaining notes are on the crystal's structure and ground state.", "The crystal's relaxation began in space group C2/m with 3 atoms in the primitive cell, and ended within 0.03 Å of the higher symmetry of space group P-3m1.", "At its size, the gap in r²SCAN+rVV10 is typically 20 to 40% too narrow, by our tests, and can be under half the real one."]}, "run_times": {"this_property": ["Our DFT code, r²SCAN single point, 2 runs (3 atoms): 4 s (240 k-points) and 8 s (864 k-points) on 4 vCPUs.", "Our DFT code, r²SCAN single point with band energies, 3 runs (3 atoms, 450 k-points): from 4 s (bands at 47 k-points) to 7 s (bands at 232 k-points) on 4 vCPUs, summing to 15 s.", "Our DFT code, HSE06 single point with band energies (3 atoms, 288 k-points, bands at 3 k-points): 12 s on 16 vCPUs (AMD EPYC).", "Our DFT code, HSE06 single point (3 atoms, 288 k-points): 9 s on 16 vCPUs (Intel Xeon).", "Our DFT code, r²SCAN single point with band energies (3 atoms, 384 k-points, bands at 4 k-points): 4 s on 4 vCPUs (Intel Xeon).", "Our DFT code, r²SCAN DFPT Γ-point phonons, permittivity and Born charges with their ground state (3 atoms, 450 k-points, 1,323-point k-mesh for the density and further k-points of its own for the field's response): 48 s on 4 vCPUs (Intel Xeon).", "pydefect, finite-size charge corrections, 10 runs: 2 s each on 4 vCPUs, summing to 20 s.", "Our DFT code, HSE06 single point of the perfect supercell for the step to the valence-band top (54 atoms, 1 k-point): 7 s on 16 vCPUs (Intel Xeon).", "Our DFT code, HSE06 single point with band edges for the step to the valence-band top (3 atoms, 320 k-points): 3 s on 16 vCPUs (Intel Xeon).", "Its runs, timed or not, include those on the perfect crystal, and the semilocal search for the defect's structures."]}}